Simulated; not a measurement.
{"formula": "BaAuO2", "space_group": "C2/m", "property": "elastic stiffness", "method": {"name": "r²SCAN, from the stresses under strains of about 1% with the atoms relaxed, at 0 K", "program": "dft", "known_error": "In our tests of r²SCAN on semiconductors and insulators without moments, the bulk modulus was typically 6% from the measured one (167 crystals), and the shear modulus 4%, mostly too high (57)."}, "notes": ["The constants are the independent ones, in Voigt's notation, with x along a and y in the plane of a and b.", "The first three moduli are a polycrystal's, as Hill's means of Reuss's and Voigt's bounds, and they give the sound speeds and the Debye temperature. The hydrostatic bulk modulus is a single crystal's, in the limit of zero pressure. The minimum conductivity is Cahill's estimate of what vibrations alone would carry in the same solid fully disordered, at high temperature, and isn't the crystal's.", "An elastically stable crystal can still have unstable vibrations.", "The values leave out spin–orbit coupling.", "The remaining notes are on the crystal's structure and ground state.", "In our tests on compounds of Rh, Ir, Pd, Pt or Au with oxygen or a halogen, the gap in r²SCAN was typically 30 to 50% narrower than HSE06's, which may itself be too wide."], "values": {"bulk_modulus_GPa": 82.3, "shear_modulus_GPa": 26.4, "young_modulus_GPa": 71.4, "poisson_ratio": 0.36, "elastically_stable": true, "elastic_constants_GPa": {"C11": 145, "C12": 63.4, "C13": 69.6, "C22": 136, "C23": 45.7, "C33": 113, "C44": 17.4, "C55": 34.4, "C66": 24.0, "C15": 0.1, "C25": 0.4, "C35": 1.1, "C46": 9.8}, "density_g_per_cm3": 8.42, "hydrostatic_bulk_modulus_GPa": 81.2, "bulk_modulus_bounds_GPa": [81.2, 83.5], "shear_modulus_bounds_GPa": [23.2, 29.5], "universal_anisotropy_index": 1.4, "bulk_over_shear_modulus": 3.13, "young_moduli_along_x_y_z_GPa": [91.4, 106, 77.8], "linear_compressibilities_along_x_y_z_per_TPa": [2.27, 4.38, 5.66], "longitudinal_sound_speed_km_per_s": 3.73, "transverse_sound_speed_km_per_s": 1.77, "mean_sound_speed_km_per_s": 1.99, "debye_temperature_K": 226, "minimum_lattice_thermal_conductivity_W_per_m_K": 0.59}, "structure": {"cell": {"a": 7.334, "b": 10.18, "c": 3.869, "beta": 90.19}, "sites": [["Ba", "4e", 0.25, 0.25, 0], ["Au", "2c", 0, 0, 0.5], ["Au", "2d", 0, 0.5, 0.5], ["O", "4h", 0, 0.1982, 0.5], ["O", "4i", 0.252, 0, 0.7263]], "relaxed_in": "r²SCAN", "starting_structure": "a calculated one from the Materials Project"}, "ground_state": {"method": "r²SCAN", "program": "dft", "energy_above_hull_meV_per_atom": 54, "magnetic_order": "none"}, "run_times": {"this_property": ["r²SCAN relaxation in a fixed cell for the elastic constants, 5 runs (8 atoms, 120 k-points): from 8 s (3 steps) to 14 s (4 steps) on 4 vCPUs, summing to 49 s.", "r²SCAN relaxation in a fixed cell for the elastic constants, 4 runs (8 atoms, 120 k-points): from 7 s to 13 s (both of those: 4 steps) on 16 vCPUs, summing to 39 s.", "Together these used 14 vCPU-minutes."]}}